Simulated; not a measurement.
{"formula": "Ca2SiO4", "space_group": "P2_1/c", "property": "infrared spectrum", "method": {"name": "r²SCAN, from the harmonic vibrations at Γ and the Born charges", "program": "dft", "known_error": "In our tests of r²SCAN on 200 measured infrared and Raman lines of 41 crystals, half of the frequencies were within 1.6% and nine in ten within 7%, soft ones worst, but no intensity was compared with a measurement."}, "notes": ["By symmetry, the optical modes are 42Ag + 42Bg, seen in Raman spectra alone; and 41Au + 40Bu, seen in infrared spectra alone.", "Only a few kinds of bond are examined in naming a mode's motion, so it may also stretch others.", "The lines are at their harmonic, transverse frequencies. Stability away from Γ wasn't calculated. Intensities are areas, averaged over directions and for a mole of the formula as it's written. A relative one has the largest as 100, and is null where symmetry forbids the line. Brackets give the direction of the field that is absorbed. Only the main shares of the kinetic energy are given.", "The remaining notes are on the crystal's structure and ground state.", "A real form can lie above another if it is made at high pressure or temperature. DFT can also misrank two forms, as r²SCAN puts rutile above anatase, and hcp Co above bcc.", "The gap in r²SCAN is typically 20 to 30% too narrow, by our tests."], "values": {"infrared_active_lines": 81, "strongest_line_cm-1": 901, "its_intensity_km_per_mol": 585, "total_intensity_km_per_mol": 4322, "highest_polar_longitudinal_frequency_cm-1": 1021, "lines": [{"frequency_cm-1": 49, "symmetry": "Au (∥ b)", "relative_intensity": 1, "raman_active": false, "kinetic_energy": "O 50%, Ca 45%"}, {"frequency_cm-1": 50, "symmetry": "Bg", "relative_intensity": null, "raman_active": true, "kinetic_energy": "Ca 52%, O 44%"}, {"frequency_cm-1": 68, "symmetry": "Ag", "relative_intensity": null, "raman_active": true, "kinetic_energy": "Ca 52%, O 47%"}, {"frequency_cm-1": 79, "symmetry": "Bg", "relative_intensity": null, "raman_active": true, "kinetic_energy": "O 46%, Ca 44%"}, {"frequency_cm-1": 81, "symmetry": "Bu (⊥ b)", "relative_intensity": 5, "raman_active": false, "kinetic_energy": "O 55%, Ca 38%"}, {"frequency_cm-1": 83, "symmetry": "Ag", "relative_intensity": null, "raman_active": true, "kinetic_energy": "Ca 59%, O 35%"}, {"frequency_cm-1": 94, "symmetry": "Au (∥ b)", "relative_intensity": 0, "raman_active": false, "kinetic_energy": "Ca 56%, O 36%"}, {"frequency_cm-1": 95, "symmetry": "Bg", "relative_intensity": null, "raman_active": true, "kinetic_energy": "Ca 65%, O 26%"}, {"frequency_cm-1": 100, "symmetry": "Bu (⊥ b)", "relative_intensity": 0, "raman_active": false, "kinetic_energy": "O 45%, Ca 44%"}, {"frequency_cm-1": 100, "symmetry": "Ag", "relative_intensity": null, "raman_active": true, "kinetic_energy": "O 53%, Ca 30%, Si 17%", "motion": "shifts SiO₄ groups"}, {"frequency_cm-1": 105, "symmetry": "Au (∥ b)", "relative_intensity": 0, "raman_active": false, "kinetic_energy": "Ca 55%, O 34%"}, {"frequency_cm-1": 110, "symmetry": "Bg", "relative_intensity": null, "raman_active": true, "kinetic_energy": "Ca 61%, O 36%"}, {"frequency_cm-1": 112, "symmetry": "Au (∥ b)", "relative_intensity": 0, "raman_active": false, "kinetic_energy": "Ca 57%, O 34%"}, {"frequency_cm-1": 121, "symmetry": "Ag", "relative_intensity": null, "raman_active": true, "kinetic_energy": "Ca 58%, O 35%"}, {"frequency_cm-1": 122, "symmetry": "Bu (⊥ b)", "relative_intensity": 4, "raman_active": false, "kinetic_energy": "Ca 68%, O 29%"}, {"frequency_cm-1": 127, "symmetry": "Au (∥ b)", "relative_intensity": 0, "raman_active": false, "kinetic_energy": "Ca 63%, O 26%"}, {"frequency_cm-1": 133, "symmetry": "Ag", "relative_intensity": null, "raman_active": true, "kinetic_energy": "Ca 58%, O 29%"}, {"frequency_cm-1": 134, "symmetry": "Bg", "relative_intensity": null, "raman_active": true, "kinetic_energy": "O 46%, Ca 46%"}, {"frequency_cm-1": 137, "symmetry": "Bg", "relative_intensity": null, "raman_active": true, "kinetic_energy": "O 50%, Ca 43%"}, {"frequency_cm-1": 138, "symmetry": "Au (∥ b)", "relative_intensity": 0, "raman_active": false, "kinetic_energy": "O 55%, Ca 27%, Si 18%"}, {"frequency_cm-1": 141, "symmetry": "Bu (⊥ b)", "relative_intensity": 4, "raman_active": false, "kinetic_energy": "Ca 53%, O 39%"}, {"frequency_cm-1": 144, "symmetry": "Ag", "relative_intensity": null, "raman_active": true, "kinetic_energy": "O 48%, Ca 45%"}, {"frequency_cm-1": 155, "symmetry": "Bu (⊥ b)", "relative_intensity": 0, "raman_active": false, "kinetic_energy": "Ca 48%, O 39%"}, {"frequency_cm-1": 157, "symmetry": "Ag", "relative_intensity": null, "raman_active": true, "kinetic_energy": "Ca 53%, O 41%"}, {"frequency_cm-1": 159, "symmetry": "Ag", "relative_intensity": null, "raman_active": true, "kinetic_energy": "Ca 42%, O 40%, Si 18%"}, {"frequency_cm-1": 162, "symmetry": "Ag", "relative_intensity": null, "raman_active": true, "kinetic_energy": "O 52%, Ca 29%, Si 19%"}, {"frequency_cm-1": 163, "symmetry": "Au (∥ b)", "relative_intensity": 0, "raman_active": false, "kinetic_energy": "O 51%, Ca 35%"}, {"frequency_cm-1": 165, "symmetry": "Bu (⊥ b)", "relative_intensity": 2, "raman_active": false, "kinetic_energy": "Ca 56%, O 42%"}, {"frequency_cm-1": 165, "symmetry": "Bg", "relative_intensity": null, "raman_active": true, "kinetic_energy": "Ca 47%, O 38%, Si 15%"}, {"frequency_cm-1": 177, "symmetry": "Au (∥ b)", "relative_intensity": 0, "raman_active": false, "kinetic_energy": "Ca 55%, O 41%"}, {"frequency_cm-1": 179, "symmetry": "Bg", "relative_intensity": null, "raman_active": true, "kinetic_energy": "O 43%, Ca 39%, Si 17%"}, {"frequency_cm-1": 181, "symmetry": "Ag", "relative_intensity": null, "raman_active": true, "kinetic_energy": "Ca 50%, O 39%"}, {"frequency_cm-1": 183, "symmetry": "Bu (⊥ b)", "relative_intensity": 13, "raman_active": false, "kinetic_energy": "O 52%, Ca 39%"}, {"frequency_cm-1": 184, "symmetry": "Au (∥ b)", "relative_intensity": 0, "raman_active": false, "kinetic_energy": "Ca 49%, O 42%"}, {"frequency_cm-1": 190, "symmetry": "Bu (⊥ b)", "relative_intensity": 2, "raman_active": false, "kinetic_energy": "Ca 64%, O 34%"}, {"frequency_cm-1": 191, "symmetry": "Ag", "relative_intensity": null, "raman_active": true, "kinetic_energy": "O 62%, Ca 32%"}, {"frequency_cm-1": 196, "symmetry": "Bg", "relative_intensity": null, "raman_active": true, "kinetic_energy": "O 46%, Ca 42%"}, {"frequency_cm-1": 198, "symmetry": "Bg", "relative_intensity": null, "raman_active": true, "kinetic_energy": "O 47%, Ca 43%"}, {"frequency_cm-1": 202, "symmetry": "Ag", "relative_intensity": null, "raman_active": true, "kinetic_energy": "Ca 52%, O 37%"}, {"frequency_cm-1": 202, "symmetry": "Bu (⊥ b)", "relative_intensity": 7, "raman_active": false, "kinetic_energy": "O 64%, Ca 26%"}, {"frequency_cm-1": 204, "symmetry": "Au (∥ b)", "relative_intensity": 3, "raman_active": false, "kinetic_energy": "O 67%, Ca 28%"}, {"frequency_cm-1": 210, "symmetry": "Bg", "relative_intensity": null, "raman_active": true, "kinetic_energy": "Ca 48%, O 39%"}, {"frequency_cm-1": 212, "symmetry": "Au (∥ b)", "relative_intensity": 0, "raman_active": false, "kinetic_energy": "Ca 52%, O 45%"}, {"frequency_cm-1": 213, "symmetry": "Bu (⊥ b)", "relative_intensity": 1, "raman_active": false, "kinetic_energy": "O 61%, Ca 32%"}, {"frequency_cm-1": 216, "symmetry": "Ag", "relative_intensity": null, "raman_active": true, "kinetic_energy": "Ca 63%, O 30%"}, {"frequency_cm-1": 218, "symmetry": "Bg", "relative_intensity": null, "raman_active": true, "kinetic_energy": "Ca 51%, O 44%"}, {"frequency_cm-1": 218, "symmetry": "Bu (⊥ b)", "relative_intensity": 8, "raman_active": false, "kinetic_energy": "Ca 63%, O 30%"}, {"frequency_cm-1": 224, "symmetry": "Bg", "relative_intensity": null, "raman_active": true, "kinetic_energy": "Ca 52%, O 39%"}, {"frequency_cm-1": 225, "symmetry": "Bu (⊥ b)", "relative_intensity": 17, "raman_active": false, "kinetic_energy": "Ca 62%, O 31%"}, {"frequency_cm-1": 226, "symmetry": "Au (∥ b)", "relative_intensity": 4, "raman_active": false, "kinetic_energy": "O 49%, Ca 42%"}, {"frequency_cm-1": 229, "symmetry": "Bg", "relative_intensity": null, "raman_active": true, "kinetic_energy": "Ca 50%, O 35%"}, {"frequency_cm-1": 233, "symmetry": "Ag", "relative_intensity": null, "raman_active": true, "kinetic_energy": "O 49%, Ca 45%"}, {"frequency_cm-1": 241, "symmetry": "Au (∥ b)", "relative_intensity": 14, "raman_active": false, "kinetic_energy": "O 51%, Ca 42%"}, {"frequency_cm-1": 243, "symmetry": "Bu (⊥ b)", "relative_intensity": 10, "raman_active": false, "kinetic_energy": "Ca 52%, O 41%"}, {"frequency_cm-1": 244, "symmetry": "Au (∥ b)", "relative_intensity": 0, "raman_active": false, "kinetic_energy": "Ca 56%, O 36%"}, {"frequency_cm-1": 247, "symmetry": "Bg", "relative_intensity": null, "raman_active": true, "kinetic_energy": "O 47%, Ca 40%"}, {"frequency_cm-1": 251, "symmetry": "Ag", "relative_intensity": null, "raman_active": true, "kinetic_energy": "O 50%, Ca 45%"}, {"frequency_cm-1": 251, "symmetry": "Bu (⊥ b)", "relative_intensity": 1, "raman_active": false, "kinetic_energy": "Ca 50%, O 37%"}, {"frequency_cm-1": 255, "symmetry": "Ag", "relative_intensity": null, "raman_active": true, "kinetic_energy": "O 45%, Ca 43%"}, {"frequency_cm-1": 257, "symmetry": "Au (∥ b)", "relative_intensity": 3, "raman_active": false, "kinetic_energy": "Ca 59%, O 36%"}, {"frequency_cm-1": 259, "symmetry": "Bg", "relative_intensity": null, "raman_active": true, "kinetic_energy": "O 50%, Ca 47%"}, {"frequency_cm-1": 269, "symmetry": "Bg", "relative_intensity": null, "raman_active": true, "kinetic_energy": "Ca 69%, O 30%"}, {"frequency_cm-1": 270, "symmetry": "Au (∥ b)", "relative_intensity": 0, "raman_active": false, "kinetic_energy": "Ca 49%, O 41%"}, {"frequency_cm-1": 273, "symmetry": "Bu (⊥ b)", "relative_intensity": 5, "raman_active": false, "kinetic_energy": "O 62%, Ca 34%"}, {"frequency_cm-1": 273, "symmetry": "Bg", "relative_intensity": null, "raman_active": true, "kinetic_energy": "O 54%, Ca 41%"}, {"frequency_cm-1": 275, "symmetry": "Ag", "relative_intensity": null, "raman_active": true, "kinetic_energy": "O 58%, Ca 38%"}, {"frequency_cm-1": 280, "symmetry": "Au (∥ b)", "relative_intensity": 0, "raman_active": false, "kinetic_energy": "O 50%, Ca 47%"}, {"frequency_cm-1": 281, "symmetry": "Ag", "relative_intensity": null, "raman_active": true, "kinetic_energy": "Ca 79%, O 18%"}, {"frequency_cm-1": 283, "symmetry": "Bu (⊥ b)", "relative_intensity": 22, "raman_active": false, "kinetic_energy": "O 45%, Ca 43%"}, {"frequency_cm-1": 288, "symmetry": "Au (∥ b)", "relative_intensity": 11, "raman_active": false, "kinetic_energy": "O 50%, Ca 48%"}, {"frequency_cm-1": 291, "symmetry": "Ag", "relative_intensity": null, "raman_active": true, "kinetic_energy": "Ca 50%, O 43%"}, {"frequency_cm-1": 293, "symmetry": "Bg", "relative_intensity": null, "raman_active": true, "kinetic_energy": "O 49%, Ca 39%"}, {"frequency_cm-1": 294, "symmetry": "Bu (⊥ b)", "relative_intensity": 1, "raman_active": false, "kinetic_energy": "O 59%, Ca 36%"}, {"frequency_cm-1": 295, "symmetry": "Ag", "relative_intensity": null, "raman_active": true, "kinetic_energy": "Ca 49%, O 42%"}, {"frequency_cm-1": 296, "symmetry": "Bg", "relative_intensity": null, "raman_active": true, "kinetic_energy": "Ca 50%, O 44%"}, {"frequency_cm-1": 300, "symmetry": "Au (∥ b)", "relative_intensity": 8, "raman_active": false, "kinetic_energy": "O 53%, Ca 41%"}, {"frequency_cm-1": 306, "symmetry": "Ag", "relative_intensity": null, "raman_active": true, "kinetic_energy": "O 53%, Ca 40%"}, {"frequency_cm-1": 310, "symmetry": "Bu (⊥ b)", "relative_intensity": 1, "raman_active": false, "kinetic_energy": "Ca 76%, O 19%"}, {"frequency_cm-1": 313, "symmetry": "Bu (⊥ b)", "relative_intensity": 21, "raman_active": false, "kinetic_energy": "Ca 50%, O 42%"}, {"frequency_cm-1": 314, "symmetry": "Au (∥ b)", "relative_intensity": 6, "raman_active": false, "kinetic_energy": "O 46%, Ca 44%"}, {"frequency_cm-1": 315, "symmetry": "Bg", "relative_intensity": null, "raman_active": true, "kinetic_energy": "O 61%, Ca 35%"}, {"frequency_cm-1": 317, "symmetry": "Bg", "relative_intensity": null, "raman_active": true, "kinetic_energy": "O 48%, Ca 40%"}, {"frequency_cm-1": 318, "symmetry": "Bu (⊥ b)", "relative_intensity": 18, "raman_active": false, "kinetic_energy": "O 61%, Ca 33%"}, {"frequency_cm-1": 320, "symmetry": "Ag", "relative_intensity": null, "raman_active": true, "kinetic_energy": "Ca 59%, O 35%"}, {"frequency_cm-1": 321, "symmetry": "Au (∥ b)", "relative_intensity": 0, "raman_active": false, "kinetic_energy": "Ca 68%, O 31%"}, {"frequency_cm-1": 335, "symmetry": "Ag", "relative_intensity": null, "raman_active": true, "kinetic_energy": "O 60%, Ca 35%"}, {"frequency_cm-1": 336, "symmetry": "Bg", "relative_intensity": null, "raman_active": true, "kinetic_energy": "Ca 45%, O 42%"}, {"frequency_cm-1": 344, "symmetry": "Au (∥ b)", "relative_intensity": 28, "raman_active": false, "kinetic_energy": "Ca 49%, O 42%"}, {"frequency_cm-1": 347, "symmetry": "Bu (⊥ b)", "relative_intensity": 34, "raman_active": false, "kinetic_energy": "O 45%, Ca 42%"}, {"frequency_cm-1": 350, "symmetry": "Au (∥ b)", "relative_intensity": 4, "raman_active": false, "kinetic_energy": "O 48%, Ca 40%"}, {"frequency_cm-1": 354, "symmetry": "Bu (⊥ b)", "relative_intensity": 8, "raman_active": false, "kinetic_energy": "Ca 48%, O 41%"}, {"frequency_cm-1": 358, "symmetry": "Ag", "relative_intensity": null, "raman_active": true, "kinetic_energy": "O 50%, Ca 43%"}, {"frequency_cm-1": 362, "symmetry": "Bg", "relative_intensity": null, "raman_active": true, "kinetic_energy": "O 50%, Ca 43%"}, {"frequency_cm-1": 387, "symmetry": "Bg", "relative_intensity": null, "raman_active": true, "kinetic_energy": "O 92%", "motion": "bends SiO₄ groups"}, {"frequency_cm-1": 391, "symmetry": "Ag", "relative_intensity": null, "raman_active": true, "kinetic_energy": "O 94%", "motion": "bends SiO₄ groups"}, {"frequency_cm-1": 394, "symmetry": "Bg", "relative_intensity": null, "raman_active": true, "kinetic_energy": "O 83%", "motion": "bends SiO₄ groups"}, {"frequency_cm-1": 395, "symmetry": "Au (∥ b)", "relative_intensity": 5, "raman_active": false, "kinetic_energy": "O 85%", "motion": "bends SiO₄ groups"}, {"frequency_cm-1": 395, "symmetry": "Bu (⊥ b)", "relative_intensity": 2, "raman_active": false, "kinetic_energy": "O 94%", "motion": "bends SiO₄ groups"}, {"frequency_cm-1": 399, "symmetry": "Ag", "relative_intensity": null, "raman_active": true, "kinetic_energy": "O 90%", "motion": "bends SiO₄ groups"}, {"frequency_cm-1": 408, "symmetry": "Au (∥ b)", "relative_intensity": 0, "raman_active": false, "kinetic_energy": "O 92%", "motion": "bends SiO₄ groups"}, {"frequency_cm-1": 414, "symmetry": "Bu (⊥ b)", "relative_intensity": 1, "raman_active": false, "kinetic_energy": "O 92%", "motion": "bends SiO₄ groups"}, {"frequency_cm-1": 428, "symmetry": "Ag", "relative_intensity": null, "raman_active": true, "kinetic_energy": "O 90%", "motion": "bends SiO₄ groups"}, {"frequency_cm-1": 431, "symmetry": "Bu (⊥ b)", "relative_intensity": 0, "raman_active": false, "kinetic_energy": "O 90%", "motion": "bends SiO₄ groups"}, {"frequency_cm-1": 440, "symmetry": "Bg", "relative_intensity": null, "raman_active": true, "kinetic_energy": "O 85%", "motion": "bends SiO₄ groups"}, {"frequency_cm-1": 443, "symmetry": "Bg", "relative_intensity": null, "raman_active": true, "kinetic_energy": "O 85%", "motion": "bends SiO₄ groups"}, {"frequency_cm-1": 447, "symmetry": "Ag", "relative_intensity": null, "raman_active": true, "kinetic_energy": "O 89%", "motion": "bends SiO₄ groups"}, {"frequency_cm-1": 459, "symmetry": "Au (∥ b)", "relative_intensity": 0, "raman_active": false, "kinetic_energy": "O 87%", "motion": "bends SiO₄ groups"}, {"frequency_cm-1": 465, "symmetry": "Bu (⊥ b)", "relative_intensity": 4, "raman_active": false, "kinetic_energy": "O 90%", "motion": "bends SiO₄ groups"}, {"frequency_cm-1": 469, "symmetry": "Au (∥ b)", "relative_intensity": 0, "raman_active": false, "kinetic_energy": "O 91%", "motion": "bends SiO₄ groups"}, {"frequency_cm-1": 477, "symmetry": "Bu (⊥ b)", "relative_intensity": 6, "raman_active": false, "kinetic_energy": "O 69%, Si 28%", "motion": "bends SiO₄ groups"}, {"frequency_cm-1": 487, "symmetry": "Ag", "relative_intensity": null, "raman_active": true, "kinetic_energy": "O 69%, Si 26%", "motion": "bends SiO₄ groups"}, {"frequency_cm-1": 490, "symmetry": "Au (∥ b)", "relative_intensity": 5, "raman_active": false, "kinetic_energy": "O 78%, Si 20%", "motion": "bends SiO₄ groups"}, {"frequency_cm-1": 498, "symmetry": "Bg", "relative_intensity": null, "raman_active": true, "kinetic_energy": "O 72%, Si 25%", "motion": "bends SiO₄ groups"}, {"frequency_cm-1": 500, "symmetry": "Au (∥ b)", "relative_intensity": 0, "raman_active": false, "kinetic_energy": "O 74%, Si 21%", "motion": "bends SiO₄ groups"}, {"frequency_cm-1": 500, "symmetry": "Bu (⊥ b)", "relative_intensity": 10, "raman_active": false, "kinetic_energy": "O 72%, Si 23%", "motion": "bends SiO₄ groups"}, {"frequency_cm-1": 502, "symmetry": "Ag", "relative_intensity": null, "raman_active": true, "kinetic_energy": "O 73%, Si 24%", "motion": "bends SiO₄ groups"}, {"frequency_cm-1": 513, "symmetry": "Bg", "relative_intensity": null, "raman_active": true, "kinetic_energy": "O 75%, Si 18%", "motion": "bends SiO₄ groups"}, {"frequency_cm-1": 523, "symmetry": "Au (∥ b)", "relative_intensity": 10, "raman_active": false, "kinetic_energy": "O 76%, Si 23%", "motion": "bends SiO₄ groups"}, {"frequency_cm-1": 525, "symmetry": "Bu (⊥ b)", "relative_intensity": 21, "raman_active": false, "kinetic_energy": "O 80%, Si 18%", "motion": "bends SiO₄ groups"}, {"frequency_cm-1": 531, "symmetry": "Ag", "relative_intensity": null, "raman_active": true, "kinetic_energy": "O 73%, Si 24%", "motion": "bends SiO₄ groups"}, {"frequency_cm-1": 535, "symmetry": "Au (∥ b)", "relative_intensity": 4, "raman_active": false, "kinetic_energy": "O 78%, Si 18%", "motion": "bends SiO₄ groups"}, {"frequency_cm-1": 537, "symmetry": "Ag", "relative_intensity": null, "raman_active": true, "kinetic_energy": "O 75%, Si 21%", "motion": "bends SiO₄ groups"}, {"frequency_cm-1": 541, "symmetry": "Bg", "relative_intensity": null, "raman_active": true, "kinetic_energy": "O 74%, Si 21%", "motion": "bends SiO₄ groups"}, {"frequency_cm-1": 545, "symmetry": "Bg", "relative_intensity": null, "raman_active": true, "kinetic_energy": "O 82%", "motion": "bends SiO₄ groups"}, {"frequency_cm-1": 547, "symmetry": "Bu (⊥ b)", "relative_intensity": 3, "raman_active": false, "kinetic_energy": "O 74%, Si 23%", "motion": "bends SiO₄ groups"}, {"frequency_cm-1": 548, "symmetry": "Bu (⊥ b)", "relative_intensity": 2, "raman_active": false, "kinetic_energy": "O 82%", "motion": "bends SiO₄ groups"}, {"frequency_cm-1": 549, "symmetry": "Au (∥ b)", "relative_intensity": 4, "raman_active": false, "kinetic_energy": "O 81%, Si 16%", "motion": "bends SiO₄ groups"}, {"frequency_cm-1": 555, "symmetry": "Au (∥ b)", "relative_intensity": 10, "raman_active": false, "kinetic_energy": "O 75%, Si 20%", "motion": "bends SiO₄ groups"}, {"frequency_cm-1": 563, "symmetry": "Ag", "relative_intensity": null, "raman_active": true, "kinetic_energy": "O 80%, Si 17%", "motion": "bends SiO₄ groups"}, {"frequency_cm-1": 571, "symmetry": "Bu (⊥ b)", "relative_intensity": 2, "raman_active": false, "kinetic_energy": "O 83%", "motion": "bends SiO₄ groups"}, {"frequency_cm-1": 574, "symmetry": "Bg", "relative_intensity": null, "raman_active": true, "kinetic_energy": "O 85%", "motion": "bends SiO₄ groups"}, {"frequency_cm-1": 580, "symmetry": "Bg", "relative_intensity": null, "raman_active": true, "kinetic_energy": "O 84%", "motion": "bends SiO₄ groups"}, {"frequency_cm-1": 582, "symmetry": "Ag", "relative_intensity": null, "raman_active": true, "kinetic_energy": "O 83%", "motion": "bends SiO₄ groups"}, {"frequency_cm-1": 828, "symmetry": "Bu (⊥ b)", "relative_intensity": 13, "raman_active": false, "kinetic_energy": "O 90%", "motion": "stretches Si–O"}, {"frequency_cm-1": 829, "symmetry": "Au (∥ b)", "relative_intensity": 1, "raman_active": false, "kinetic_energy": "O 92%", "motion": "stretches Si–O"}, {"frequency_cm-1": 836, "symmetry": "Bg", "relative_intensity": null, "raman_active": true, "kinetic_energy": "O 95%", "motion": "stretches Si–O symmetrically"}, {"frequency_cm-1": 837, "symmetry": "Ag", "relative_intensity": null, "raman_active": true, "kinetic_energy": "O 94%", "motion": "stretches Si–O"}, {"frequency_cm-1": 846, "symmetry": "Ag", "relative_intensity": null, "raman_active": true, "kinetic_energy": "O 94%", "motion": "stretches Si–O"}, {"frequency_cm-1": 847, "symmetry": "Bg", "relative_intensity": null, "raman_active": true, "kinetic_energy": "O 96%", "motion": "stretches Si–O symmetrically"}, {"frequency_cm-1": 848, "symmetry": "Bu (⊥ b)", "relative_intensity": 0, "raman_active": false, "kinetic_energy": "O 97%", "motion": "stretches Si–O symmetrically"}, {"frequency_cm-1": 850, "symmetry": "Au (∥ b)", "relative_intensity": 2, "raman_active": false, "kinetic_energy": "O 97%", "motion": "stretches Si–O symmetrically"}, {"frequency_cm-1": 865, "symmetry": "Ag", "relative_intensity": null, "raman_active": true, "kinetic_energy": "O 61%, Si 39%", "motion": "stretches Si–O antisymmetrically"}, {"frequency_cm-1": 867, "symmetry": "Bu (⊥ b)", "relative_intensity": 75, "raman_active": false, "kinetic_energy": "O 59%, Si 41%", "motion": "stretches Si–O antisymmetrically"}, {"frequency_cm-1": 876, "symmetry": "Bg", "relative_intensity": null, "raman_active": true, "kinetic_energy": "O 58%, Si 42%", "motion": "stretches Si–O antisymmetrically"}, {"frequency_cm-1": 880, "symmetry": "Au (∥ b)", "relative_intensity": 14, "raman_active": false, "kinetic_energy": "O 59%, Si 41%", "motion": "stretches Si–O antisymmetrically"}, {"frequency_cm-1": 885, "symmetry": "Bu (⊥ b)", "relative_intensity": 42, "raman_active": false, "kinetic_energy": "O 58%, Si 42%", "motion": "stretches Si–O antisymmetrically"}, {"frequency_cm-1": 887, "symmetry": "Bg", "relative_intensity": null, "raman_active": true, "kinetic_energy": "O 55%, Si 45%", "motion": "stretches Si–O antisymmetrically"}, {"frequency_cm-1": 888, "symmetry": "Ag", "relative_intensity": null, "raman_active": true, "kinetic_energy": "O 56%, Si 43%", "motion": "stretches Si–O antisymmetrically"}, {"frequency_cm-1": 899, "symmetry": "Au (∥ b)", "relative_intensity": 25, "raman_active": false, "kinetic_energy": "O 55%, Si 45%", "motion": "stretches Si–O antisymmetrically"}, {"frequency_cm-1": 899, "symmetry": "Ag", "relative_intensity": null, "raman_active": true, "kinetic_energy": "O 57%, Si 43%", "motion": "stretches Si–O antisymmetrically"}, {"frequency_cm-1": 901, "symmetry": "Bu (⊥ b)", "relative_intensity": 100, "raman_active": false, "kinetic_energy": "O 59%, Si 40%", "motion": "stretches Si–O antisymmetrically"}, {"frequency_cm-1": 906, "symmetry": "Bg", "relative_intensity": null, "raman_active": true, "kinetic_energy": "O 57%, Si 43%", "motion": "stretches Si–O antisymmetrically"}, {"frequency_cm-1": 909, "symmetry": "Ag", "relative_intensity": null, "raman_active": true, "kinetic_energy": "O 57%, Si 42%", "motion": "stretches Si–O antisymmetrically"}, {"frequency_cm-1": 913, "symmetry": "Au (∥ b)", "relative_intensity": 8, "raman_active": false, "kinetic_energy": "O 58%, Si 42%", "motion": "stretches Si–O antisymmetrically"}, {"frequency_cm-1": 918, "symmetry": "Au (∥ b)", "relative_intensity": 15, "raman_active": false, "kinetic_energy": "O 58%, Si 42%", "motion": "stretches Si–O antisymmetrically"}, {"frequency_cm-1": 928, "symmetry": "Au (∥ b)", "relative_intensity": 16, "raman_active": false, "kinetic_energy": "O 56%, Si 44%", "motion": "stretches Si–O antisymmetrically"}, {"frequency_cm-1": 931, "symmetry": "Ag", "relative_intensity": null, "raman_active": true, "kinetic_energy": "O 55%, Si 45%", "motion": "stretches Si–O antisymmetrically"}, {"frequency_cm-1": 934, "symmetry": "Bg", "relative_intensity": null, "raman_active": true, "kinetic_energy": "O 55%, Si 45%", "motion": "stretches Si–O antisymmetrically"}, {"frequency_cm-1": 935, "symmetry": "Bu (⊥ b)", "relative_intensity": 6, "raman_active": false, "kinetic_energy": "O 57%, Si 43%", "motion": "stretches Si–O antisymmetrically"}, {"frequency_cm-1": 942, "symmetry": "Bu (⊥ b)", "relative_intensity": 7, "raman_active": false, "kinetic_energy": "O 55%, Si 45%", "motion": "stretches Si–O antisymmetrically"}, {"frequency_cm-1": 955, "symmetry": "Ag", "relative_intensity": null, "raman_active": true, "kinetic_energy": "O 57%, Si 42%", "motion": "stretches Si–O antisymmetrically"}, {"frequency_cm-1": 959, "symmetry": "Au (∥ b)", "relative_intensity": 52, "raman_active": false, "kinetic_energy": "O 57%, Si 43%", "motion": "stretches Si–O antisymmetrically"}, {"frequency_cm-1": 964, "symmetry": "Bg", "relative_intensity": null, "raman_active": true, "kinetic_energy": "O 57%, Si 42%", "motion": "stretches Si–O antisymmetrically"}, {"frequency_cm-1": 980, "symmetry": "Bu (⊥ b)", "relative_intensity": 1, "raman_active": false, "kinetic_energy": "O 55%, Si 44%", "motion": "stretches Si–O antisymmetrically"}, {"frequency_cm-1": 996, "symmetry": "Bg", "relative_intensity": null, "raman_active": true, "kinetic_energy": "O 56%, Si 44%", "motion": "stretches Si–O antisymmetrically"}]}, "structure": {"cell": {"a": 8.336, "b": 9.636, "c": 9.965, "beta": 97.06}, "sites": [["Ca", "4e", 0.1234, 0.0491, 0.2904], ["Ca", "4e", 0.1716, 0.0788, 0.9284], ["Ca", "4e", 0.3206, 0.0745, 0.5965], ["Ca", "4e", 0.3996, 0.7171, 0.5624], ["Si", "4e", 0.0199, 0.7042, 0.9299], ["Si", "4e", 0.4519, 0.0691, 0.1934], ["O", "4e", 0.0659, 0.1217, 0.7042], ["O", "4e", 0.0393, 0.6304, 0.4019], ["O", "4e", 0.1136, 0.1926, 0.4627], ["O", "4e", 0.1912, 0.6275, -0.0174], ["O", "4e", 0.2868, -0.0139, 0.1337], ["O", "4e", 0.4006, 0.0355, 0.8308], ["O", "4e", 0.4508, 0.0905, 0.3572], ["O", "4e", 0.4611, 0.217, 0.1172]], "relaxed_in": "r²SCAN", "starting_structure": "a measured one from the Crystallography Open Database"}, "ground_state": {"method": "r²SCAN", "program": "dft", "energy_above_hull_meV_per_atom": 16, "magnetic_order": "none"}, "notes_on_the_results": {"notes": ["The Born charges, as means over directions and each element's atoms, are 2.33 for Ca, 2.82 for Si and −1.87 for O. A line's dipole needn't follow from the mean Born charges, since their principal values run from −2.60 to −1.24 for O.", "The remaining notes are on the crystal's structure and ground state.", "The crystal lies 16 meV per atom above another structure of this formula, a measured one (COD 9014595) in space group Pnma."]}, "run_times": {"this_property": ["r²SCAN DFPT Γ-point phonons, permittivity and Born charges with their ground state (56 atoms, 12 k-points, further k-points of its own for the field's response): 3.2 min on 16 vCPUs (AMD EPYC)."]}}